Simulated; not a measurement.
{"formula": "Bi2ZnTiO6", "space_group": "I4mm", "property": "refractive index and optical absorption", "method": {"name": "r²SCAN by independent particles, moved to HSE06's gap, without excitons, local fields, phonons or spin–orbit coupling", "program": "dft", "known_error": "In our tests on 54 crystals with direct gaps over 1.2 eV, it missed the refractive index measured below the gap by 3% on average, while Abbe numbers were about a quarter too high, and absorption near the edge was often only half the measured."}, "notes": ["If p, d or f levels of Bi form a band edge, spin–orbit coupling mixes them, which can brighten a weak or forbidden transition, though not one that parity forbids, and can shrink the spread between polarisations.", "The onsets share the error of HSE06's gap. In our tests on 25 oxides of early transition metals to which it gave 2 to 4 eV, HSE06 missed the measured gap, mostly an edge of absorption, by 0.4 eV on average, and was usually too wide.", "Coordinates of k are in the reciprocal axes of the conventional cell.", "The remaining notes are on the crystal's structure and ground state.", "The gap in r²SCAN is typically 20 to 30% too narrow, by our tests.", "With spin–orbit coupling a gap in r²SCAN is usually too narrow, so it needn't be nearer the real one than the gap without."], "caution": "Some of these results are doubtful; see the notes after them.", "structure": {"cell": {"a": 5.288, "c": 9.523}, "sites": [["Bi", "4b", 0, 0.5, 0], ["Zn", "2a", 0, 0, 0.2315], ["Ti", "2a", 0, 0, 0.6988], ["O", "2a", 0, 0, 0.4289], ["O", "2a", 0, 0, 0.8843], ["O", "8c", 0.2497, 0.2497, 0.6404]], "relaxed_in": "r²SCAN", "starting_structure": "a calculated one from the Open Quantum Materials Database"}, "values": {"refractive_index_at_long_wavelengths": 2.33, "electronic_permittivity": 5.44, "refractive_index_at_589_nm": 2.43, "refractive_index_at_589_nm_by_polarisation": {"across c": 2.47, "along c": 2.33}, "birefringence_at_long_wavelengths": 0.118, "birefringence_at_589_nm": 0.146, "abbe_number": 19, "onset_of_direct_absorption_at_1_per_μm_eV": 3.93, "onset_above_band_gap_eV": 1.21, "onset_of_direct_absorption_at_10_per_μm_eV": 4.09, "direct_absorption_at_589_nm_per_μm": 0, "efficiency_of_an_ideal_solar_cell_0.5_μm_thick_by_direct_absorption_percent": 0.0}, "ground_state": {"method": "r²SCAN", "program": "dft", "energy_above_hull_meV_per_atom": 50, "magnetic_order": "none"}, "notes_on_the_results": {"notes": ["Every transition is moved up by 0.86 eV, which makes the least direct gap 3.82 eV, as in HSE06. The band gap in HSE06 is 2.72 eV, and without phonons nothing is absorbed between the two.", "The transition across r²SCAN's least direct gap, at the zone-boundary point k = (0, 0, 1), is forbidden or nearly so: its Kane energy 2|p|²/m is under 0.01 eV. The first transition at that point whose mean Kane energy is 1 eV or more lies 0.30 eV higher.", "Some polarisation reaches 1 per μm at 3.93 eV, and at 4.05 eV all of them do, a spread of 0.12 eV. By axis, it is first reached at 3.93 eV across c and 4.05 eV along c.", "Up to 11 eV, the mean ε₂, smoothed by 0.1 eV, has peaks of 2.9 at 4.3 eV, 6.3 at 5.2 eV, 9.2 at 7.1 eV and 6.5 at 9.1 eV.", "Sunlight (AM1.5G) offers 3.8 mA/cm² above the band gap of 2.72 eV, of which a film 500 nm thick on a mirror, with no reflection at its front, absorbs 0.0 by direct transitions. With only the radiative loss of a perfect absorber with that gap, a film's efficiency would be 0.0%. With so indirect a gap a real film also absorbs with a phonon's help, as silicon does, and could be far more efficient.", "Spin–orbit coupling, which is left out, narrows the least direct gap by 0.37 eV, and may move the onsets by as much. A solar cell's efficiency could be far from this one.", "The remaining notes are on the crystal's structure and ground state.", "Another structure of this formula, one from the Materials Project in space group Cm, lies 15 meV per atom below the crystal."]}, "run_times": {"this_property": ["HSE06 single point with band energies (10 atoms, 75 k-points, bands at 4 k-points): 18 s on 16 vCPUs (AMD EPYC).", "r²SCAN single point with independent-particle optics (10 atoms, 128 k-points, 80 bands, k·p interpolation between the k-points): 40 s on 4 vCPUs (AMD EPYC).", "r²SCAN single point with independent-particle optics (10 atoms, 128 k-points, 1 k-point for the optics, 22 empty bands): 15 s on 4 vCPUs (AMD EPYC).", "Together these used 8.5 vCPU-minutes."]}}